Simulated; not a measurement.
{"formula": "CaB2C2", "space_group": "I4/mcm", "property": "infrared spectrum", "method": {"name": "r²SCAN, from the harmonic vibrations at Γ and the Born charges", "program": "dft", "known_error": "In our tests of r²SCAN on 200 measured infrared and Raman lines of 41 crystals, half of the frequencies were within 1.6% and nine in ten within 7%, soft ones worst, but no intensity was compared with a measurement."}, "notes": ["The lines are at their harmonic, transverse frequencies. Stability away from Γ wasn't calculated. Intensities are areas, averaged over directions and for a mole of the formula as it's written. A relative one has the largest as 100, and is null where symmetry forbids the line. Brackets give the direction of the field that is absorbed. Only the main shares of the kinetic energy are given. A line with no motion named may still stretch bonds."], "structure": {"cell": {"a": 5.346, "c": 7.391}, "sites": [["Ca", "4a", 0, 0, 0.25], ["B", "8h", 0.1385, 0.6385, 0], ["C", "8h", 0.3404, 0.8404, 0]], "relaxed_in": "r²SCAN", "starting_structure": "a calculated one from the Materials Project"}, "values": {"infrared_active_lines": 6, "strongest_line_cm-1": 1118, "its_intensity_km_per_mol": 10460, "total_intensity_km_per_mol": 12199, "highest_polar_longitudinal_frequency_cm-1": 1272, "lines": [{"frequency_cm-1": 210, "symmetry": "Eg", "relative_intensity": null, "raman_active": true, "kinetic_energy": "Ca 96%"}, {"frequency_cm-1": 222, "symmetry": "A2g", "relative_intensity": null, "raman_active": false, "kinetic_energy": "Ca 99%"}, {"frequency_cm-1": 252, "symmetry": "A2u (∥ c)", "relative_intensity": 4, "raman_active": false, "kinetic_energy": "Ca 53%, C 32%, B 16%"}, {"frequency_cm-1": 262, "symmetry": "Eu (⊥ c)", "relative_intensity": 2, "raman_active": false, "kinetic_energy": "Ca 53%, C 25%, B 22%"}, {"frequency_cm-1": 263, "symmetry": "B1u", "relative_intensity": null, "raman_active": false, "kinetic_energy": "C 82%, B 18%"}, {"frequency_cm-1": 334, "symmetry": "Eg", "relative_intensity": null, "raman_active": true, "kinetic_energy": "C 88%"}, {"frequency_cm-1": 344, "symmetry": "B1g", "relative_intensity": null, "raman_active": true, "kinetic_energy": "C 64%, B 36%"}, {"frequency_cm-1": 612, "symmetry": "Eg", "relative_intensity": null, "raman_active": true, "kinetic_energy": "B 87%"}, {"frequency_cm-1": 660, "symmetry": "A1g", "relative_intensity": null, "raman_active": true, "kinetic_energy": "B 59%, C 41%"}, {"frequency_cm-1": 705, "symmetry": "B1u", "relative_intensity": null, "raman_active": false, "kinetic_energy": "B 82%, C 18%"}, {"frequency_cm-1": 731, "symmetry": "A2u (∥ c)", "relative_intensity": 3, "raman_active": false, "kinetic_energy": "B 59%, C 40%"}, {"frequency_cm-1": 809, "symmetry": "A2g", "relative_intensity": null, "raman_active": false, "kinetic_energy": "B 71%, C 29%"}, {"frequency_cm-1": 816, "symmetry": "Eu (⊥ c)", "relative_intensity": 0, "raman_active": false, "kinetic_energy": "C 65%, B 35%"}, {"frequency_cm-1": 872, "symmetry": "A2g", "relative_intensity": null, "raman_active": false, "kinetic_energy": "C 71%, B 28%", "motion": "stretches B–C"}, {"frequency_cm-1": 898, "symmetry": "B1g", "relative_intensity": null, "raman_active": true, "kinetic_energy": "B 64%, C 36%", "motion": "stretches B–C"}, {"frequency_cm-1": 957, "symmetry": "Eu (⊥ c)", "relative_intensity": 6, "raman_active": false, "kinetic_energy": "B 73%, C 27%", "motion": "stretches B–C"}, {"frequency_cm-1": 968, "symmetry": "B2g", "relative_intensity": null, "raman_active": true, "kinetic_energy": "B 74%, C 26%", "motion": "stretches B–C"}, {"frequency_cm-1": 1118, "symmetry": "Eu (⊥ c)", "relative_intensity": 100, "raman_active": false, "kinetic_energy": "C 55%, B 45%", "motion": "stretches B–C"}, {"frequency_cm-1": 1191, "symmetry": "B2g", "relative_intensity": null, "raman_active": true, "kinetic_energy": "C 74%, B 26%", "motion": "stretches B–C"}, {"frequency_cm-1": 1296, "symmetry": "A1g", "relative_intensity": null, "raman_active": true, "kinetic_energy": "C 59%, B 41%", "motion": "stretches B–C"}]}, "ground_state": {"method": "r²SCAN", "program": "dft", "energy_above_hull_meV_per_atom": 0, "magnetic_order": "none"}, "notes_on_the_results": {"notes": ["By symmetry, the optical modes are 2A1g + 2B1g + 2B2g + 3Eg, seen in Raman spectra alone; 2A2u + 4Eu, seen in infrared spectra alone; and 3A2g + 2B1u, seen in neither.", "The Born charges, as means over directions and each element's atoms, are 2.11 for Ca, 2.44 for B and −3.49 for C.", "The remaining notes are on the crystal's structure and ground state.", "At its size, the gap in r²SCAN is typically 20 to 40% too narrow, by our tests, and can be under half the real one."]}, "run_times": {"this_property": ["r²SCAN DFPT Γ-point phonons, permittivity and Born charges with their ground state (10 atoms, 192 k-points, 9×9×9 k-mesh for the density and further k-points of its own for the field's response): 22 s on 16 vCPUs (AMD EPYC)."]}}